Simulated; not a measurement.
{"formula": "MoRh3", "space_group": "P6_3/mmc", "property": "lattice thermal conductivity", "of": {"temperature_K": 300}, "method": {"name": "the phonons' Boltzmann equation with three-phonon, four-phonon and isotope scattering but none by electrons, and wave-like tunnelling between branches, on forces from r²SCAN", "program": "The DFT code, phono3py 4.13 and FourPhonon 1.3, with our own scripts for the force constants", "known_error": "In our test on six metals, against the lattice's part in published calculations that have the electrons' scattering, three came within 15% and three were about 2 to 4 times too high, and four carbides and nitrides that we checked for their high values were 4 to 9 times too high."}, "notes": ["The conductivity is a mean over directions, for the perfect lattice as it is at 0 K, whether or not that survives to this temperature.", "The force constants were fitted to the forces in 78 randomly displaced supercells, without the long-range forces of Born charges, which need a gap.", "In r²SCAN the crystal has no gap, or one of under 0.1 eV. Heat that electrons carry, which is most of a good metal's, is left out, and so is their scattering of phonons. In our test, InAs, InSb and black phosphorus, whose calculated gaps are under 0.1 eV, came within 13% of their measured conductivities. Cu, TiC and θ-TaN came within 15% of the lattice's part in published calculations that have that scattering, but W was 4 times as high. Al was about 2 to 3.5 times as high as published even without it.", "The strongest bonds set the cubic forces' share, which says little of a loosely held atom.", "The carriers' medians are weighted by the heat that each mode carries, and that of the free path needn't be the product of the other two. These medians follow whichever modes still carry the heat, so more scattering can raise them.", "Branches are counted from the lowest at each wavevector.", "The phonons' mesh has 1,573 wavevectors, and a listed mode's share of the heat is that of all its equivalent wavevectors together. The modes nearest Γ also stand for the longer waves that the mesh misses, so their shares, and those of the lowest frequencies, depend on the mesh.", "Tunnelling between branches is in the conductivity, and is left out of the shares of the heat and of the medians. Tunnelling isn't calculated again for any figure in grains, with one isotope or without four-phonon scattering.", "The grains' walls are taken to scatter every phonon.", "The heat capacity and the diffusivity too are the vibrations' alone.", "The supercells' electrons are smeared by 0.2 eV, which weakens any anomaly that comes from the Fermi surface.", "Wavevectors q are in the reciprocal axes of the conventional cell."], "structure": {"cell": {"a": 5.459, "c": 4.339}, "sites": [["Mo", "2c", "1/3", "2/3", 0.25], ["Rh", "6h", 0.8333, 0.6666, 0.25]], "relaxed_in": "r²SCAN", "starting_structure": "a measured one from the Crystallography Open Database"}, "values": {"conductivity_W_per_m_K": 18, "conductivity_by_axis_W_per_m_K": {"a": 15, "b": 15, "c": 25}, "isotopically_pure_conductivity_W_per_m_K": 21, "conductivity_in_100_nm_grains_W_per_m_K": 14, "lattice_thermal_diffusivity_mm2_per_s": 6.7, "isochoric_heat_capacity_MJ_per_m3_K": 2.77, "heat_carriers": {"median_free_path_nm": 25, "median_speed_km_per_s": 2.0, "median_lifetime_ps": 13, "percent_of_heat_capacity_that_carries_half_the_heat": 8.7}, "frequency_below_which_heat_is_carried_cm-1": {"50%": 144, "90%": 195}, "percent_of_heat_by_frequency_cm-1": {"0 to 50": 10, "50 to 75": 8, "75 to 100": 11, "100 to 125": 13, "125 to 150": 16, "150 to 175": 23, "175 to 200": 12, "200 to 225": 7, "over 225": 1}, "percent_of_heat_by_branch": {"1": 11, "2": 13, "3": 17, "4": 3, "5": 5, "6": 6, "7 to 24": 45}, "modes_that_carry_the_most_heat": [{"branch": 3, "at": "q = (1/11, 0, 1/13)", "equivalent_wavevectors": 12, "frequency_cm-1": 55, "speed_km_per_s": 6.1, "lifetime_ps": 26, "percent_of_heat": 2.4}, {"branch": 3, "at": "q = (1/11, 0, 0)", "equivalent_wavevectors": 6, "frequency_cm-1": 40, "speed_km_per_s": 6.2, "lifetime_ps": 39, "percent_of_heat": 2.1}, {"branch": 3, "at": "q = (0, 0, 1/13)", "equivalent_wavevectors": 2, "frequency_cm-1": 39, "speed_km_per_s": 6.6, "lifetime_ps": 49, "percent_of_heat": 1.0}, {"branch": 3, "at": "q = (2/11, 1/11, 1/13)", "equivalent_wavevectors": 24, "frequency_cm-1": 106, "speed_km_per_s": 5.1, "lifetime_ps": 10, "percent_of_heat": 1.0}, {"branch": 3, "at": "q = (1/11, 1/11, 1/13)", "equivalent_wavevectors": 12, "frequency_cm-1": 77, "speed_km_per_s": 5.8, "lifetime_ps": 14, "percent_of_heat": 1.0}, {"branch": 3, "at": "q = (1/11, 0, 2/13)", "equivalent_wavevectors": 12, "frequency_cm-1": 85, "speed_km_per_s": 5.8, "lifetime_ps": 15, "percent_of_heat": 1.0}, {"branch": 1, "at": "q = (1/11, 0, 1/13)", "equivalent_wavevectors": 12, "frequency_cm-1": 29, "speed_km_per_s": 3.4, "lifetime_ps": 34, "percent_of_heat": 0.9}, {"branch": 2, "at": "q = (1/11, 0, 1/13)", "equivalent_wavevectors": 12, "frequency_cm-1": 29, "speed_km_per_s": 3.4, "lifetime_ps": 34, "percent_of_heat": 0.9}], "heat_capacity_weighted_anharmonic_linewidth_percent_of_frequency": 0.35, "cubic_forces_at_classical_thermal_displacements_percent_of_harmonic": 14, "four_phonon_percent_of_heat_carrying_phonons_scattering": 14, "tunnelling_percent_of_conductivity": 2}, "ground_state": {"method": "r²SCAN", "program": "dft", "energy_above_hull_meV_per_atom": 0, "magnetic_order": "none"}, "notes_on_the_results": {"notes": ["The conductivity would be 20% higher without four-phonon scattering, and 4% lower in the relaxation-time approximation.", "Our own correction for the longest sound waves, which phono3py's mesh samples poorly, gives 4% of the conductivity.", "A separate calculation of its harmonic spectrum, by frozen waves, found no imaginary mode at its own wavevectors."]}, "run_times": {"this_property": ["Drawing of randomly displaced supercells: 1 s on 4 vCPUs (AMD EPYC).", "r²SCAN single point, 82 runs: from 17 s (24 atoms, 60 k-points) to 2.7 min (40 atoms, 45 k-points) on 16 vCPUs, summing to 73 min.", "phono3py and FourPhonon, phonon Boltzmann transport with three-phonon scattering and randomly sampled four-phonon processes, after a fit of force constants to given forces (8 atoms, 1,573 three-phonon q-points): 2.6 min on 16 vCPUs (Intel Xeon).", "Together these used 20 vCPU-hours."]}}